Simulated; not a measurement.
{"formula": "Sc3Ni8Sb", "space_group": "R3m", "property": "Mössbauer parameters", "of": {"nucleus": "121Sb"}, "method": {"name": "r²SCAN", "program": "dft", "known_error": "In our tests its isomer shifts missed 16 measured ones by 0.5 mm/s on average, and its quadrupole couplings missed 83 measured ones of various elements, three of them Sb's, by 10% in the median."}, "notes": ["The parameters are for atoms at rest. Velocities are for the γ ray of 37.13 keV. The coupling is eQVzz, for the ground level's tabulated quadrupole moment Q of −543 mb (Stone, IAEA, INDC(NDS)-0833, 2021).", "The hyperfine field rests on the calculated magnetic order, leaves out its orbital and dipolar parts, and isn't given as a value. At Sb in Pd₂MnSb it was 15% too large (Phys. Rev. C 13, OSTI 7362589).", "The isomer shift is against InSb, from the density at the nucleus by a straight line that is fitted to the measured shifts of 16 sites. In our tests that line put InSb itself at +0.47 mm/s, and not at zero. How well it ranks similar crystals hasn't been tested.", "Spin–orbit coupling is left out, which can move the gradients at and beside Sb. In our tests it moved some heavy elements' by next to nothing, and Bi's in Bi₂Se₃ by over half.", "The gradients are those of the magnetic state, whose order, uneven filling of the orbitals or slight distortion can give a site a gradient or an asymmetry that the structure's symmetry forbids."], "caution": "The crystal's structure or ground state is in some doubt; see the notes after the results.", "values": {"sites": {"Sb": {"isomer_shift_mm_per_s": 1.28, "quadrupole_coupling_mm_per_s": 0.48, "Vzz_1e21_V_per_m2": -1.11, "asymmetry": 0, "Vzz_axis": "along c (towards a neighbouring Sc)", "contact_hyperfine_field_T": null}}}, "structure": {"cell": {"a": 4.844, "c": 23.766}, "sites": [["Sc", "3a", 0, 0, 0], ["Sc", "3a", 0, 0, 0.1261], ["Sc", "3a", 0, 0, 0.5036], ["Ni", "3a", 0, 0, 0.3134], ["Ni", "3a", 0, 0, 0.813], ["Ni", "9b", 0.1661, 0.8339, 0.3982], ["Ni", "9b", 0.1671, 0.8329, 0.8952], ["Sb", "3a", 0, 0, 0.6283]], "relaxed_in": "r²SCAN", "starting_structure": "a calculated one from the Alexandria database"}, "ground_state": {"method": "r²SCAN", "program": "dft", "energy_above_hull_meV_per_atom": 94, "magnetic_order": "antiferromagnetic", "kind_of_order_is_decided_in_this_method": false}, "notes_on_the_results": {"notes": ["At Sb the calculation gives a contact hyperfine field of size 4.4 T.", "By Löwdin's projections, Sb's valence shell holds 1.62 s and 3.76 p electrons, of which the p orbital along the axis of Vzz holds 1.26 electrons, and the two across it 1.25 each on average. These counts move charge from anions to cations, so they compare only between sites with like neighbours, and to about 0.03 electron. In our tests an imbalance of under 0.2 electron followed the gradient poorly. In a few test crystals an s electron was worth about −19 mm/s of shift, and a p electron +1.", "The remaining notes are on the crystal's structure and ground state.", "The magnetic order is undecided, since the lowest states are too close to rank with confidence. Only some starts reach its moments, and DFT often gives such a metal moments that the real one lacks, so this one's may not be real."]}, "run_times": {"this_property": ["r²SCAN single point with electric field gradients, 2 runs (24 atoms, spin-polarised): 3.7 min (338 k-points) and 8.1 min (675 k-points) on 16 vCPUs (Intel Xeon).", "r²SCAN single point (24 atoms, 392 k-points, spin-polarised): 5.3 min on 16 vCPUs (Intel Xeon).", "Together these used 4.6 vCPU-hours."]}}